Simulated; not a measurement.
{"formula": "AlNbO4", "space_group": "C2/m", "property": "orbital make-up of the electronic states", "method": {"name": "r²SCAN, with Löwdin's projections of the states", "program": "our DFT code", "known_error": "In our tests on 61 crystals, our DFT code and VASP agreed within 0.05 eV on a centre and 1 point on a share nine times in ten, but another choice of orbitals often changes a share by 10 to 60% of itself, and typically moves a centre by 0.1 eV, or by 0.3 for an early metal's d and 0.7 for a metal's p."}, "notes": ["Our DFT code projects the states on free atoms' orbitals, made orthogonal by Löwdin's method, and our own script averages over energy, so counts and shares are approximate.", "A shell's centre is the mean energy of the middle 80% of its filled states, over all its element's atoms, and its marks are the means around their 10% and 90% points. Its count includes its share of the bonds, so a formally empty shell has one too.", "What a shell has below the lowest energy that is counted, as in the 2s bands of N, O and F, is left out, so its count can be short.", "Energies are from the valence-band top, and states are counted down to −12 eV. A shell may have gaps between its marks, so its centre is a mean and needn't be a level. Weight in a distant band can pull a mark far out, and the centre too.", "The shares of the highest filled and the lowest empty state are means over any states that are degenerate with them. Those within 0.3 eV can differ, since a flatter band nearby can outweigh that state.", "The rest of the states lies in shells that aren't named, such as most elements' outer s, or in no orbital, as between the atoms. Most metals' empty p shells aren't projected on, so their neighbours' counts and shares take in part of that weight.", "The remaining notes are on the crystal's structure and ground state.", "A crystal with this formula and space group has been made, but this one began from another, predicted structure, and needn't have the same arrangement of atoms.", "In a wide-gap oxide of Ti, V, Nb, Ta, Mo or W, the gap in r²SCAN is typically 0 to 15% below the measured edge of absorption, by our tests."], "caution": "The crystal's structure or ground state is in some doubt; see the notes after the results.", "structure": {"cell": {"a": 11.828, "b": 3.769, "c": 6.611, "beta": 105.91}, "sites": [["Al", "4i", 0.0994, 0, 0.1814], ["Nb", "4i", 0.1905, 0, 0.7521], ["O", "4i", 0.0624, 0, 0.8778], ["O", "4i", 0.1291, 0, 0.4748], ["O", "4i", 0.2659, 0, 0.1721], ["O", "4i", 0.3651, 0, 0.8056]], "relaxed_in": "r²SCAN", "starting_structure": "a calculated one from the Materials Project"}, "values": {"filled_shells": {"Al 3p": {"electrons_per_atom": 0.6, "centre_eV": -3.81, "lower_mark_eV": -5.4, "upper_mark_eV": -1.7}, "Nb 4d": {"electrons_per_atom": 2.5, "centre_eV": -3.83, "lower_mark_eV": -5.6, "upper_mark_eV": -1.6}, "O 2p": {"electrons_per_atom": 4.9, "centre_eV": -2.56, "lower_mark_eV": -5.2, "upper_mark_eV": -0.5}}, "shares_within_0.3_eV_of_the_valence_band_top_percent": {"O 2p": 94, "Nb 4d": 4, "Al 3p": 1, "the rest": 2}, "shares_within_0.3_eV_of_the_conduction_band_bottom_percent": {"Nb 4d": 79, "O 2p": 17, "Al 3p": 2, "the rest": 2}, "shares_of_the_highest_filled_state_percent": {"O 2p": 97, "Nb 4d": 1, "the rest": 2}, "shares_of_the_lowest_empty_state_percent": {"Nb 4d": 82, "O 2p": 13, "Al 3p": 4, "the rest": 1}}, "ground_state": {"method": "r²SCAN", "program": "our DFT code", "energy_above_hull_meV_per_atom": 51, "magnetic_order": "none"}, "notes_on_the_results": {"notes": ["The remaining notes are on the crystal's structure and ground state.", "The crystal lies 51 meV per atom above another structure of this formula, one from the Materials Project in space group C2/m too but with its atoms arranged differently."]}, "run_times": {"this_property": ["Our DFT code, r²SCAN single point with density of states (12 atoms, 196 k-points, 2,304-point k-mesh for the density of states): 21 s on 16 vCPUs (AMD EPYC)."]}}